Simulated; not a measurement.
{"series": "Sc in place of Si at the dislocations of 4H-SiC", "what_changes": "the dislocation", "about": "These values are gathered from the members' own records, and the series may have further members that aren't given here. A pair of members is compared in the methods that have both. The methods disagree on it if two put it in opposite orders, each by more than any stated margin, and it's otherwise too close to tell if one is within that margin. Signs are counted likewise. A percentage is null where the mean size is within the margin. Agreement between methods doesn't show that they're right.", "quantities": [{"quantity": "the binding energy at the best place found, with the Fermi level at mid-gap unless a note says otherwise, in eV (positive for attraction)", "methods_and_checks": ["Plane-wave PAW DFT, on periodic arrays of dislocations 1 to 4 nm apart. r²SCAN relaxed the structures, and the other methods are single points. This kind of calculation missed its small check against measurements. In Si, r²SCAN binds neutral O 44% and neutral B 90% more strongly than measured, and neutral Au 53% more weakly, though measurements average over sites. A weaker check of sites, mostly against images of nitride alloys, passed with 9 of 10: in eight cases in GaN, AlN and diamond (four from one experiment) r²SCAN puts the solute on the observed side of the core, as its size alone would, and in GaN it picks the dislocation that gathers more Al, but not the one that gathers more Mg. Binding energies in other hosts, and the charge levels, are unchecked."], "members": [{"member": "basal 30° Shockley partial (C core)", "note": "Its charge is −1 at the core and −1 in the perfect crystal.", "r²SCAN": 0.96, "HSE06": 0.96, "dielectric-dependent r²SCAN hybrid": 0.98}, {"member": "basal 30° Shockley partial (Si core)", "note": "Its charge is −1 at the core and −1 in the perfect crystal.", "r²SCAN": 1.03, "HSE06": 1.04, "dielectric-dependent r²SCAN hybrid": 1.07}, {"member": "basal 90° Shockley partial (C core; double period)", "note": "Its charge is −1 at the core and −1 in the perfect crystal.", "r²SCAN": 1.21, "HSE06": 1.21, "dielectric-dependent r²SCAN hybrid": 1.25}, {"member": "basal 90° Shockley partial (C core; single period)", "note": "Its charge is −1 at the core and −1 in the perfect crystal.", "r²SCAN": 1.17, "HSE06": 1.16, "dielectric-dependent r²SCAN hybrid": 1.17}, {"member": "basal 90° Shockley partial (Si core; double period)", "note": "Its charge is −1 at the core and −1 in the perfect crystal.", "r²SCAN": 1.48, "HSE06": 1.49, "dielectric-dependent r²SCAN hybrid": 1.53}, {"member": "basal 90° Shockley partial (Si core; single period)", "note": "Its charge is 0 at the core and −1 in the perfect crystal. Its record lists doubts.", "r²SCAN": 1.71, "HSE06": 1.74, "dielectric-dependent r²SCAN hybrid": 1.75}, {"member": "Frank partial of vacancy type (C core)", "note": "Its charge is −1 at the core and −1 in the perfect crystal. Its record lists doubts.", "r²SCAN": 2.43, "HSE06": 2.42, "dielectric-dependent r²SCAN hybrid": 2.46}, {"member": "Frank partial of vacancy type (Si core)", "note": "Its charge is 0 at the core and −1 in the perfect crystal. Its record lists doubts.", "r²SCAN": 2.31, "HSE06": 2.4, "dielectric-dependent r²SCAN hybrid": 2.37}, {"member": "threading edge (a-type) dislocation", "note": "Its charge is −1 at the core and −1 in the perfect crystal. In r²SCAN the clean cell would itself take up charge at that Fermi level, so the neutral line isn't the true reference there. Its record lists other doubts.", "r²SCAN": 4.04, "HSE06": 4.11, "dielectric-dependent r²SCAN hybrid": 4.1}], "agreement": {"margin": 0.03, "all methods": {"on_each_member's_sign": {"agree": 9, "disagree": 0}, "on_each_pair's_order": {"agree": 35, "disagree": 0, "too_close_to_tell": 1}}, "HSE06 against r²SCAN": {"on_each_member's_sign": {"agree": 9, "disagree": 0}, "on_each_pair's_order": {"agree": 35, "disagree": 0, "too_close_to_tell": 1}, "mean_difference": 0.0211, "mean_absolute_difference_as_percent_of_the_mean_size": 1.4, "mean_absolute_difference_in_changes_between_members_as_percent_of_their_mean_size": 3.7}, "dielectric-dependent r²SCAN hybrid against r²SCAN": {"on_each_member's_sign": {"agree": 9, "disagree": 0}, "on_each_pair's_order": {"agree": 36, "disagree": 0}, "mean_difference": 0.0378, "mean_absolute_difference_as_percent_of_the_mean_size": 2.1, "mean_absolute_difference_in_changes_between_members_as_percent_of_their_mean_size": 2.1}}}]}